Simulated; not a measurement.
{"formula": "KLiNpF6", "space_group": "P-31c", "property": "effective masses", "method": {"name": "r²SCAN without spin–orbit coupling or phonons, as the bare bands' conductivity masses, averaged over each edge's carriers at 300 K", "program": "The DFT code and BoltzTraP2 26.3.1"}, "notes": ["A carrier's mass is the harmonic mean over directions.", "The distance to the next band is the least at one k-point, among the states within 0.1 eV of the edge.", "A density-of-states mass is that of one band with both spins which would hold as many carriers.", "The moments are held in their order, which a real crystal may have lost at 300 K. Another order, even of nearly the same energy, can halve or double a heavy mass.", "Values are capped at 50 mₑ. A heavier mass is only rough, and the interpolation's noise can make it far too light.", "In reality an actinide's 5f bands are much changed by spin–orbit coupling and by correlation, which are left out, so the figures for any edge that is made of them are only a rough guide.", "The remaining notes are on the crystal's structure and ground state.", "A partly filled 5f shell has several states in r²SCAN, and a calculation can end in one that is up to 0.1 eV per atom above the lowest, with another gap and another ranking of the magnetic orders.", "The ground state's moments on neptunium are the spins alone, without the orbital moments that spin–orbit coupling brings. The real moments on neptunium, and their order, may be quite different, or they may vanish.", "r²SCAN puts the filled 5f levels of neptunium too high and the empty ones too low, so the real gap may be much wider than r²SCAN's, as it was by 1.5 to 2 eV in our tests of three dioxides.", "With spin–orbit coupling a gap in r²SCAN is usually too narrow, so it needn't be nearer the real one than the gap without.", "r²SCAN can choose the wrong magnetic order, or give one to a crystal that really has none."], "caution": "Some of these results are doubtful; see the notes after them.", "structure": {"cell": {"a": 5.579, "c": 11.39}, "sites": [["K", "2b", 0, 0, 0], ["Li", "2c", "1/3", "2/3", 0.25], ["Np", "2d", "2/3", "1/3", 0.25], ["F", "12i", 0.0155, 0.3749, 0.1492]], "relaxed_in": "r²SCAN", "starting_structure": "a calculated one from the Alexandria database"}, "values": {"electron_mass_mₑ": "over 50", "electron_masses_by_direction_mₑ": {"in the ab plane": "over 50", "along c": "over 50"}, "electron_density_of_states_mass_mₑ": 34, "effective_density_of_conduction_states_at_300_K_per_cm3": 4.9e+21, "conduction_bottom_at": "Γ", "distance_to_the_next_conduction_band_of_its_spin_eV": 0.0, "distance_to_the_conduction_bottom_of_the_other_spin_eV": 0.24, "hole_mass_mₑ": "over 50", "hole_masses_by_direction_mₑ": {"in the ab plane": "over 50", "along c": "over 50"}, "hole_density_of_states_mass_mₑ": 41, "effective_density_of_valence_states_at_300_K_per_cm3": 6.5e+21, "valence_top_at": "M", "distance_to_the_next_valence_band_of_its_spin_eV": 0.0, "distance_to_the_valence_top_of_the_other_spin_eV": "over 3"}, "ground_state": {"method": "r²SCAN", "program": "dft", "energy_above_hull_meV_per_atom": 86, "magnetic_order": "ferromagnetic", "kind_of_order_is_decided_in_this_method": false}, "notes_on_the_results": {"notes": ["Electrons, whose edge lies at Γ: 3000 mₑ in the ab plane and 1800 along c, with a harmonic mean of 2400. Their density-of-states mass, that of one band with both spins which would hold as many carriers as all their valleys do, is 33.6 mₑ. At the edge's own wavevector, the next band of its spin lies 0.01 eV higher. Among the states within 0.1 eV of the edge, that vertical distance falls to zero. The other spin's edge lies about 0.24 eV higher.", "The valence band comes within 0.02 eV of its top at Γ too.", "Holes, whose edge lies at M: 1600 mₑ in the ab plane and 2500 along c, with a harmonic mean of 1800. Their band comes within 0.02 eV of that edge at Γ, where the gap counts as direct. Their density-of-states mass, that of one band with both spins which would hold as many carriers as all their valleys do, is 40.8 mₑ. At the edge's own wavevector, the next band of its spin lies 0.01 eV lower. Among the states within 0.1 eV of the edge, that vertical distance falls to zero. The other spin's edge lies about 3.25 eV lower.", "HSE06 puts the conduction bottom at M, so the electrons' masses may differ from these.", "The gap of these bands, 2.03 eV, is well under HSE06's, 4.21, so their edges may be other states than the real ones, or have other shapes.", "A check of the slopes at some points suggests that the interpolation makes the holes about 11% too heavy.", "The remaining notes are on the crystal's structure and ground state.", "The magnetic order is undecided, since the lowest states are too close to rank with confidence."], "on_the_method": {"known_error": "We have no test on magnets or on bands as narrow as its electrons' and holes', whose masses depend strongly on the functional, and whose real carriers often hop as small polarons."}}, "run_times": {"this_property": ["r²SCAN single point with band energies, 4 runs (18 atoms, 120 k-points, spin-polarised): from 64 s (bands at 40 k-points) to 2.9 min (bands at 320 k-points) on 16 vCPUs (Intel Xeon), summing to 8.8 min.", "BoltzTraP2, band interpolation and Boltzmann transport (18 atoms, 16 bands, 55 irreducible k-points): 7 s on 4 vCPUs (AMD EPYC).", "Together these used 2.3 vCPU-hours."]}}